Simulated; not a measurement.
{"formula": "Cu3VTe3S", "space_group": "R3m", "property": "electric field gradients and quadrupole couplings", "method": {"name": "r²SCAN", "program": "dft", "known_error": "In our tests on 74 crystals, 83 quadrupole couplings of various elements lay typically 10% from the measured ones, and within 25% four times in five, though small ones can be far off."}, "notes": ["The gradients are for atoms at rest. Vzz is the tensor's principal value of largest size. A coupling is the size of eQVzz/h, for the isotope's tabulated quadrupole moment Q (Stone, IAEA, INDC(NDS)-0833, 2021).", "Spin–orbit coupling is left out, which can move the gradients at and beside Te. In our tests it moved some heavy elements' by next to nothing, and Bi's in Bi₂Se₃ by over half.", "The remaining notes are on the crystal's structure and ground state.", "r²SCAN puts Cu's and Ag's filled d levels too high, so such a compound's gap is typically 0.6 to 1.1 eV too narrow, and can close."], "values": {"sites": {"Cu": {"Vzz_1e21_V_per_m2": -1.51, "asymmetry": 0.03, "Vzz_axis": "at 39° to its shortest bond (to S)", "isotope": "63Cu", "quadrupole_coupling_size_MHz": 8.05, "highest_NQR_line_MHz": 4.03}, "V": {"Vzz_1e21_V_per_m2": -1.5, "asymmetry": 0.0, "isotope": "51V", "quadrupole_coupling_size_MHz": 1.88, "highest_NQR_line_MHz": 0.403}, "Te": {"Vzz_1e21_V_per_m2": -3.57, "asymmetry": 0.2}, "S": {"Vzz_1e21_V_per_m2": -3.6, "asymmetry": 0.0, "isotope": "33S", "quadrupole_coupling_size_MHz": 6.04, "highest_NQR_line_MHz": 3.02}}}, "structure": {"cell": {"a": 8.055, "c": 10.308}, "sites": [["Cu", "9b", 0.1599, 0.8401, 0], ["V", "3a", 0, 0, 0.1677], ["Te", "9b", 0.1727, 0.8273, 0.2496], ["S", "3a", 0, 0, 0.9538]], "relaxed_in": "r²SCAN", "starting_structure": "a calculated one, made by putting other elements into a structure from the Materials Project or the Crystallography Open Database and relaxing it with the learned potential PET-OMat"}, "ground_state": {"method": "r²SCAN", "program": "dft", "energy_above_hull_meV_per_atom": 3, "magnetic_order": "none"}, "notes_on_the_results": {"notes": ["Among the atoms of Cu, Vzz lies along 3 different directions.", "By Löwdin's projections, Cu's d orbitals hold 9.75 electrons, and dxy + dx²−y² − (dxz + dyz)/2 − dz² is +0.03, with z along the axis of Vzz. These counts move charge from anions to cations, so they compare only between sites with like neighbours, and to about 0.03 electron. A positive imbalance makes Vzz more positive, but uneven p orbitals, which aren't counted, often outweigh it."]}, "run_times": {"this_property": ["r²SCAN single point with electric field gradients (8 atoms, 200 k-points): 14 s on 4 vCPUs (AMD EPYC).", "r²SCAN single point (8 atoms, 200 k-points): 20 s on 4 vCPUs (AMD EPYC).", "Together these used 2.3 vCPU-minutes."]}}